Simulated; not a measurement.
{"formula": "CdSn0.9Si0.1P2", "space_group": "I-42d", "property": "random alloy", "of": {"alloy": "CdSn1-xSixP2", "x": 0.1}, "method": {"name": "r²SCAN+rVV10 on a special quasirandom cell of 120 atoms, at 0 K and without the entropy of mixing; the gap is HSE06's without spin–orbit coupling, self-consistent on one k-point, plus what a dense mesh adds in the end members, and with degenerate band edges averaged", "program": "The DFT code, and icet 4.0 for the arrangement", "known_error": "In our tests on 14 alloys of tetrahedral semiconductors, the gap (with spin–orbit coupling, where that was calculated) was on average 0.2 eV narrower than the measured one (mostly at low temperature); and six alloys' interaction parameters lay on average 0.03 eV from those fitted to phase diagrams, usually above."}, "notes": ["In our tests two codes' mixing energies differed by up to 1.3 meV per atom, which here would be 0.06 eV in the interaction parameter.", "The cell holds only 3 Si atoms, so it is a rough stand-in for a random alloy, above all for the bowing.", "The distances are means over each shared site's 4 nearest atoms.", "The formation energy is relative to hcp Cd, diamond Si, grey Sn and black P (measured enthalpies usually start from red P or else from white P, which lies higher)."], "structure": {"cell": {"a": 5.885, "c": 11.443}, "sites": [["Cd", "4a", 0, 0, 0], [{"Sn": 0.9, "Si": 0.1}, "4b", 0, 0, 0.5], ["P", "8d", 0.2608, 0.25, 0.125]], "relaxed_in": "r²SCAN+rVV10", "starting_structure": "one between the relaxed CdSnP2 and CdSiP2, both begun in the structure of CdSnP2, which is a calculated one from the Materials Project"}, "values": {"band_gap_eV": 1.32, "band_gap_with_spin_orbit_eV": 1.32, "gap_type": "direct", "valence_top_at": "Γ", "conduction_bottom_at": "Γ", "bowing_at_this_x_eV": 0.57, "end_members_gaps_in_this_structure_eV": {"CdSnP2": 1.2, "CdSiP2": 1.98}, "mixing_energy_meV_per_atom": 4.5, "interaction_parameter_eV_per_shared_site": 0.199, "formation_energy_eV_per_atom": -0.171, "density_g_per_cm3": 4.76, "volume_Å3_per_atom": 24.77, "volume_above_vegards_law_percent": 0.0, "mean_nearest_neighbour_distances_Å": {"Sn–P": 2.51, "Si–P": 2.28}}, "ground_state": {"method": "r²SCAN+rVV10", "program": "dft", "energy_above_hull_meV_per_atom": 4}, "notes_on_the_results": {"notes": ["Two conduction states at Γ cross in this series. One is zinc blende's s-like state, which is the lower of the two in CdSnP2. The cations' order folds the other to Γ from zinc blende's zone boundary, and it's the lower in CdSiP2, whose least gap needn't be at Γ. This cell's edge is the s-like one, by an unfolding of its semilocal levels onto zinc blende, with the shift that HSE06 gives them in the end members. The bowing is taken between the end members' HSE06 gaps to that same state, which are 1.20 eV in CdSnP2 and 2.92 in CdSiP2.", "The structure is the supercell's average, in CdSnP2's symmetry, and the atoms lie up to 0.32 Å from its sites. A learned potential took the relaxation's first steps, and DFT finished it."]}, "run_times": {"this_property": ["r²SCAN+rVV10 single point, 4 runs (8 atoms): from 5 s (75 k-points) to 16 s (200 k-points) on 4 vCPUs, summing to 44 s.", "r²SCAN+rVV10 relaxation (8 atoms, 5×5×5 k-mesh, 5 steps): 8 s on 4 vCPUs (AMD EPYC 9R45).", "r²SCAN+rVV10 single point with band energies, 2 runs (8 atoms, 147 k-points): 9 s (bands at 3 k-points) and 19 s (bands at 70 k-points) on 4 vCPUs (Intel Xeon).", "r²SCAN+rVV10+SOC single point with band energies (8 atoms, 75 k-points, bands at 9 k-points): 15 s on 4 vCPUs (AMD EPYC).", "The learned potential PET-MAD, first guess at the structure, which DFT may not use (8 atoms): 10 s on 4 vCPUs (AMD EPYC).", "r²SCAN+rVV10 single point, 5 runs (8 atoms): from 8 s (75 k-points, spin-polarised) to 14 s (120 k-points) on 4 vCPUs (AMD EPYC), summing to 51 s.", "r²SCAN+rVV10 relaxation, 2 runs (8 atoms): 7 s (32 k-points, 4 steps) and 12 s (75 k-points, 6 steps) on 4 vCPUs (AMD EPYC).", "r²SCAN+rVV10 relaxation (120 atoms, 2×2×2 k-mesh, 4 steps): 3.2 min on 16 vCPUs (AMD EPYC).", "r²SCAN+rVV10 single point with band energies, 4 runs (8 atoms): from 5 s (75 k-points, bands at 3 k-points) to 9 s (75 k-points, bands at 50 k-points) on 4 vCPUs (AMD EPYC), summing to 27 s.", "r²SCAN+rVV10 single point with band energies (120 atoms, 1 k-point, bands at 1 k-point): 33 s on 16 vCPUs (AMD EPYC).", "The learned potential PET-MAD, relaxations of the shaken end members, with the choice of their supercell (120 atoms): 84 s on 4 vCPUs (Intel Xeon).", "HSE06 single point with band energies, 4 runs (8 atoms, bands at 3 k-points): from 13 s (75 k-points) to 19 s (15 k-points) on 16 vCPUs (AMD EPYC), summing to 67 s.", "icet and the learned potential PET-MAD, search for a special quasirandom structure, and its relaxation to start DFT from (120 atoms): 1.7 min on 4 vCPUs (AMD EPYC).", "r²SCAN+rVV10+SOC single point with band energies, 2 runs (8 atoms, 15 k-points, bands at 3 k-points): 12 to 15 s each on 4 vCPUs (AMD EPYC).", "HSE06 single point with unfolded bands (120 atoms, 1 k-point, bands at 1 k-point): 32 min on 32 vCPUs (AMD EPYC).", "HSE06 single point with unfolded bands, 2 runs (8 atoms, 15 k-points, bands at 2 k-points): 91 s to 3.2 min each on 16 vCPUs (Intel Xeon).", "r²SCAN+rVV10 single point with unfolded bands, 3 runs (bands at 2 k-points): from 12 s (8 atoms, 15 k-points) to 11 min (120 atoms, 1 k-point) on 16 vCPUs (Intel Xeon), summing to 11 min.", "Together these used 23 vCPU-hours.", "Of these, the runs added for a random alloy's supercell (methods run: r²SCAN+rVV10, a learned potential, HSE06, r²SCAN+rVV10+SOC) used 23 vCPU-hours.", "A calculation may also rest on runs that weren't added for it.", "Its runs, timed or not, include those on its pure end members."]}}